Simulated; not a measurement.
{"formula": "LaOF", "space_group": "P4/nmm", "property": "point defect", "of": {"defect": "O on F's site"}, "method": {"name": "r²SCAN supercell at one k-point, searched from several starting structures in PBEsol, relaxed in VASP, given its energies by single points in our DFT code, corrected for its size, and set against HSE06's band edges", "program": "VASP 6.6.1 for the supercells' structures, with our DFT code for their energies, our DFT code for the band edges and the permittivity, and pydefect 0.10.1 for the correction", "known_error": "This sort of defect wasn't checked systematically, but donors' levels deeper than 0.1 eV were 0.4 eV from measured ones on average, and anion vacancies' 0.6 eV, and localised holes were up to 0.8 eV too deep; formation energies were 0.5 eV off for Schottky and Frenkel pairs, nearly all in halides, and a like calculation of neutral oxygen vacancies was 0.8 eV off. All those tests but the oxygen vacancies' had VASP's energies for the supercells, and not our DFT code's. The cells weren't relaxed again in our DFT code, which would usually change the energies only slightly. A capture's relaxation and emission peak are more sensitive to that."}, "notes": ["Charges from +1 to −1 were calculated, in a supercell of 48 atoms whose images lie 10.0 Å apart. There, at one mean-value k-point, away from Γ, VASP relaxed seven defect structures with PBEsol, and then, with r²SCAN, the best at each charge that the defect held. A relaxation stops, often at its first step in the second functional, once it is predicted to gain under 4 meV more in the first or 8 meV in the second, and that gain is counted. One that runs out of steps may have up to 50 meV left. The size correction (after Kumagai and Oba) uses a static permittivity of 11.1 to 15.7 by axis.", "The remaining notes are on the crystal's structure and ground state.", "The gap in r²SCAN is typically 20 to 30% too narrow, by our tests."], "caution": "Some of these results are doubtful; see the notes after them.", "structure": {"origin_choice": 2, "cell": {"a": 4.076, "c": 5.827}, "sites": [["La", "2c", 0.25, 0.25, 0.2156], ["O", "2a", 0.75, 0.25, 0], ["F", "2b", 0.75, 0.25, 0.5]], "relaxed_in": "r²SCAN", "starting_structure": "a calculated one from the Materials Project"}, "values": {"host_band_gap_eV": 6.36, "stable_charges": null, "transition_levels": [{"charges": "0/-1", "above_valence_band_eV": 1.39, "below_conduction_band_eV": 4.97, "kind": "hole localised at the defect"}], "formation_energy_with_fermi_level_at_valence_band_top_eV": {"0": 0.9, "-1": 2.29}, "formation_energy_with_fermi_level_in_mid_gap_eV": -0.89, "growth_for_these_energies": {"favours_the_defect": "most", "chemical_potentials_from_elements_at_0_K_eV": {"O": -1.1, "F": -3.82}, "in_equilibrium_with": ["O₂ gas at 1000 K and 1 bar", "solid La₂O₃ from the Materials Project"]}, "opposite_growth": {"chemical_potentials_from_elements_at_0_K_eV": {"O": -6.46, "F": -6.01}, "in_equilibrium_with": ["elemental La", "solid LaF₃ from the Materials Project"], "adds_to_formation_energy_eV": 3.17}, "unpaired_electrons": {"0": 1, "-1": 0}, "capture_of_a_carrier": {"charge_before": 0, "captures": "electron", "zero_phonon_line_eV": 4.97, "relaxation_energy_eV": 1.28, "mean_phonon_energy_meV": 38, "huang_rhys_factor": 33.6, "classical_barrier_to_nonradiative_capture_eV": 2.67, "emission_peak_if_radiative_eV": 3.69, "emission_width_at_300_K_eV": 0.66}}, "ground_state": {"method": "r²SCAN", "program": "our DFT code", "energy_above_hull_meV_per_atom": 0, "magnetic_order": "none"}, "notes_on_the_results": {"notes": ["Aligned by the mean electrostatic potential, HSE06's valence-band top lies 0.66 eV below r²SCAN's, and its conduction-band bottom 0.63 eV above r²SCAN's, whose gap is 5.08 eV with the supercell's settings. Unless it is said below, a deep level stays put while those edges move, so its depth changes by that edge's shift.", "The formation energies and levels are from single points in our DFT code with r²SCAN, at the same k-point, on the structures that VASP relaxed: the perfect cell's and the defect's at charges of +1 and −1, and also as the trapped hole distorts it. The elements' energies are our DFT code's too, as the chemical potentials are. The structures, the spins, the orbitals that decide which states count and the relaxation that follows a capture are VASP's. So are r²SCAN's own gap and band edges above, and the energy by which the perfect crystal traps a carrier, which therefore compares only roughly with the energies here.", "At the level (0/−1) the hole is localised on a single O (one with 4 La neighbours). Its energy is taken from the orbital that it empties, in the distorted cell with that orbital filled, since r²SCAN would spread it out, and moves with the valence-band top from r²SCAN to HSE06. It isn't known whether the defect can turn positive, since no starting structure put a second hole into the first one's distortion.", "At a charge of −1, it has 4 La at 2.49 Å, 2 O at 2.96 Å and 4 F at 2.96 Å, where F had 4 La at 2.63 Å, 4 F at 2.88 Å and 2 O at 2.91 Å. At a charge of 0 the defect has the localised hole. 73% of its orbital is on one O, with 6% on another O nearby. The first O's 4 bonds to La, of 2.49 Å, lengthen by between 0.11 and 0.15 Å.", "At a charge of 0 the defect can capture an electron from the conduction-band bottom, which frees 4.97 eV. The atoms then move, by 3.6 amu^½ Å in mass-weighted distance, and give 1.28 eV to phonons, so the emission peaks at 3.69 eV. Of that relaxation, 0.47 eV is the correction for the cell's size, mostly for the ions' polarisation beyond it. The motion and its forces are only those within the cell. By the forces that set off that motion, the phonons' mean energy is 38 meV, and so the Huang–Rhys factor is 34. That makes the band 0.52 eV wide at half its height in the cold, and 0.66 eV at 300 K. The two states' parabolas cross 2.7 eV up, which is the classical barrier to capture without light. Any error in HSE06's gap passes into these energies. Stiff modes rule the phonons' mean energy, so the Huang–Rhys factor is a lower bound. In our tests in GaN, this method's emission peaks were 0.15 to 0.9 eV too low.", "Much of the conduction-band bottom lies on La, whose 4f levels r²SCAN misplaces, so the defect's levels are less sure than usual.", "By this method a hole also traps itself in the perfect crystal, by 0.68 eV, so no more than the rest of its depth binds it to the defect.", "F₂ and O₂ are taken as no richer than at 1000 K and 1 bar, and all else is at 0 K. With the Fermi level less than 4.07 eV below the conduction-band bottom its energy is below zero, so it would form until it had pushed the Fermi level back.", "Only the nearest neighbours are listed, so longer bonds may be left out. HSE06 often makes so wide a gap too narrow, by a few tenths of an eV or, in the widest, by over 2 eV, so levels may lie further from one edge or both than is given, and one just inside the true gap may be missed. The edges' error also passes into the formation energies of charged states, and of those with a shallow or localised carrier.", "At a charge of +1 this O may be lower if it bonds to a chalcogen atom of the host's, which the search didn't try at that charge. So the values that this is likeliest to change aren't given, and the others are for the structures that were found."]}, "run_times": {"this_property": ["Our DFT code, r²SCAN single point, 5 runs: from 8 s (6 atoms, 96 k-points) to 15 s (48 atoms, 1 k-point) on 4 vCPUs, summing to 57 s.", "Our DFT code, HSE06 single point with band energies (6 atoms, 64 k-points, bands at 4 k-points): 23 s on 16 vCPUs (AMD EPYC).", "Our DFT code, r²SCAN single point with band energies, 2 runs (6 atoms, 245 k-points): 5 s (bands at 18 k-points) and 9 s (bands at 4 k-points) on 4 vCPUs.", "Our DFT code, r²SCAN DFPT Γ-point phonons, permittivity and Born charges with their ground state (6 atoms, 96 k-points, further k-points of its own for the field's response): 34 s on 4 vCPUs (Intel Xeon).", "pydefect, finite-size charge corrections, 13 runs: 2 to 3 s each on 4 vCPUs (AMD EPYC), summing to 33 s.", "Its runs, timed or not, include those on the perfect crystal, and any on an element, but not those behind its hull of competing phases."]}}